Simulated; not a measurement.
{"formula": "Sc2AgAu", "space_group": "Fm-3m", "property": "orbital make-up of the electronic states", "method": {"name": "r²SCAN, with Löwdin's projections of the states", "program": "our DFT code", "known_error": "In our tests on 61 crystals, our DFT code and VASP agreed within 0.05 eV on a centre and 1 point on a share nine times in ten, but another choice of orbitals often changes a share by 10 to 60% of itself, and typically moves a centre by 0.1 eV, or by 0.3 for an early metal's d and 0.7 for a metal's p."}, "notes": ["Our DFT code projects the states on free atoms' orbitals, made orthogonal by Löwdin's method, and our own script averages over energy, so counts and shares are approximate.", "A shell's centre is the mean energy of the middle 80% of its filled states, over all its element's atoms, and its marks are the means around their 10% and 90% points. Its count includes its share of the bonds, so a formally empty shell has one too.", "Energies are from the Fermi level, and states are counted down to −12 eV, or −17 for Sc 3d. A shell may have gaps between its marks, so its centre is a mean and needn't be a level. Weight in a distant band can pull a mark far out, and the centre too.", "Densities of states are of both spins, and are converged to about 5%, except beside narrow peaks and in dips. Those at the Fermi level are averaged over about 0.1 eV, so beside a steep edge they take in its tail.", "The rest of the states lies in shells that aren't named, such as most elements' outer s, or in no orbital, as between the atoms. Most metals' empty p shells aren't projected on, so their neighbours' counts and shares take in part of that weight.", "The d shell of Sc is wide enough to take in part of the neighbours' states, so its weight in the filled states and at the Fermi level can be too high.", "These states are calculated without spin–orbit coupling, which would split Au 5d."], "structure": {"cell": {"a": 6.789}, "sites": [["Sc", "8c", 0.25, 0.25, 0.25], ["Ag", "4a", 0, 0, 0], ["Au", "4b", 0.5, 0.5, 0.5]], "relaxed_in": "r²SCAN", "starting_structure": "a calculated one from the Open Quantum Materials Database"}, "values": {"filled_shells": {"Sc 3d": {"electrons_per_atom": 1.9, "centre_eV": -2.12, "lower_mark_eV": -5.7, "upper_mark_eV": -0.2}, "Ag 4d": {"electrons_per_atom": 9.7, "centre_eV": -5.43, "lower_mark_eV": -6.0, "upper_mark_eV": -4.5}, "Au 5d": {"electrons_per_atom": 9.6, "centre_eV": -5.2, "lower_mark_eV": -5.9, "upper_mark_eV": -4.4}}, "states_at_the_fermi_level_per_eV_per_atom": 0.61, "mean_states_per_eV_per_atom_in_ranges_from_the_fermi_level": {"−1.5 to 0 eV": 0.58, "−0.3 to 0 eV": 0.61, "0 to 0.3 eV": 0.73, "0 to 1.5 eV": 1.15}, "shares_at_the_fermi_level_percent": {"Sc 3d": 64, "Au 5d": 3, "Ag 4d": 3, "the rest": 30}, "states_at_the_fermi_level_per_eV_per_atom_of_its_element": {"Sc 3d": 0.79, "Ag 4d": 0.064, "Au 5d": 0.085}}, "ground_state": {"method": "r²SCAN", "program": "our DFT code", "energy_above_hull_meV_per_atom": 14, "magnetic_order": "none"}, "notes_on_the_results": {"notes": ["Within 1.5 eV of the Fermi level the density of states, per eV and atom and averaged over about 0.1 eV, is highest (2.04) at +0.65 eV. It stays above half of that from +0.28 to +0.78 eV. Within 1.5 eV of the Fermi level it is lowest (0.25) at the lower end of that range.", "The remaining notes are on the crystal's structure and ground state.", "The crystal's relaxation began in space group Pmmn with 8 atoms in the primitive cell, and ended within 0.03 Å of the higher symmetry of space group Fm-3m."]}, "run_times": {"this_property": ["Our DFT code, r²SCAN single point with density of states (4 atoms, 9×9×9 k-mesh, 17×17×17 k-mesh for the density of states): 14 s on 4 vCPUs (Intel Xeon)."]}}